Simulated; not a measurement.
{"formula": "HoBi", "space_group": "Fm-3m", "property": "orbital make-up of the electronic states", "method": {"name": "r²SCAN+rVV10, with Löwdin's projections of the states", "program": "our DFT code", "known_error": "In our tests on 61 crystals, our DFT code and VASP agreed within 0.05 eV on a centre and 1 point on a share nine times in ten, but another choice of orbitals often changes a share by 10 to 60% of itself, and typically moves a centre by 0.1 eV, or by 0.3 for an early metal's d and 0.7 for a metal's p."}, "notes": ["Our DFT code projects the states on free atoms' orbitals, made orthogonal by Löwdin's method, and our own script averages over energy, so counts and shares are approximate.", "A shell's centre is the mean energy of the middle 80% of its filled states, over all its element's atoms, and its marks are the means around their 10% and 90% points. Its count includes its share of the bonds, so a formally empty shell has one too.", "Energies are from the Fermi level, and states are counted down to −17 eV. A shell may have gaps between its marks, so its centre is a mean and needn't be a level. Weight in a distant band can pull a mark far out, and the centre too.", "Densities of states are of both spins, and are converged to about 5%, except beside narrow peaks and in dips. Those at the Fermi level are averaged over about 0.1 eV, so beside a steep edge they take in its tail.", "The rest of the states lies in shells that aren't named, such as most elements' outer s, or in no orbital, as between the atoms. Most metals' empty p shells aren't projected on, so their neighbours' counts and shares take in part of that weight.", "The d shell of Ho is wide enough to take in part of the neighbours' states, so its weight in the filled states and at the Fermi level can be too high.", "These states are calculated without spin–orbit coupling, which would split Bi 6p.", "The remaining notes are on the crystal's structure and ground state.", "Ho is calculated as trivalent, with its 4f electrons held in the core, so their moment and levels are left out. Its PAW file is pslibrary's, regenerated with an added f projector that was set by agreement with VASP.", "The ground state's values with spin–orbit coupling are our DFT code's without it, plus the changes that VASP finds in r²SCAN, since our DFT code can't add it with our PAW files that hold 4f electrons in the core."], "values": {"filled_shells": {"Ho 5d": {"electrons_per_atom": 2.0, "centre_eV": null, "lower_mark_eV": null, "upper_mark_eV": -1.2}, "Bi 6s": {"electrons_per_atom": 1.6, "centre_eV": -10.92, "lower_mark_eV": -11.4, "upper_mark_eV": -10.3}, "Bi 6p": {"electrons_per_atom": 3.8, "centre_eV": -2.41, "lower_mark_eV": -3.9, "upper_mark_eV": -1.2}}, "states_at_the_fermi_level_per_eV_per_atom": 0.12, "mean_states_per_eV_per_atom_in_ranges_from_the_fermi_level": {"−1.5 to 0 eV": 0.34, "−0.3 to 0 eV": 0.1, "0 to 0.3 eV": 0.13, "0 to 1.5 eV": 0.3}, "shares_at_the_fermi_level_percent": {"Ho 5d": 62, "Bi 6p": 35, "the rest": 3}, "states_at_the_fermi_level_per_eV_per_atom_of_its_element": {"Ho 5d": 0.14, "Bi 6s": 0.001, "Bi 6p": 0.082}}, "structure": {"cell": {"a": 6.24}, "sites": [["Ho", "4a", 0, 0, 0], ["Bi", "4b", 0.5, 0.5, 0.5]], "relaxed_in": "r²SCAN+rVV10", "starting_structure": "a measured one from the Crystallography Open Database"}, "ground_state": {"method": "r²SCAN+rVV10", "program": "our DFT code", "energy_above_hull_meV_per_atom": 0, "magnetic_order_without_4f_moments": "none"}, "notes_on_the_results": {"notes": ["Part of Ho 5d lies far down, among the s bands, which pull its lower mark down to −8.5 eV, and can pull its centre too, which comes out at −2.57 eV, so neither is given as a value.", "Within 1.5 eV of the Fermi level the density of states, per eV and atom and averaged over about 0.1 eV, is highest (0.90) at the lower end of that range. Within 1.5 eV of the Fermi level it is lowest (0.098) at −0.25 eV."]}, "run_times": {"this_property": ["Our DFT code, r²SCAN+rVV10 single point with density of states (2 atoms, 10×10×10 k-mesh, 18×18×18 k-mesh for the density of states): 8 s on 4 vCPUs (AMD EPYC)."]}}